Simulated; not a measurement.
{"formula": "Ba4In2Am2O11", "space_group": "Amm2", "property": "relaxed structure and formation energy", "method": {"name": "r²SCAN", "program": "dft", "known_error": "On compounds of Pa to Cm in our tests, with or without rVV10, it missed over 50 measured formation enthalpies by 0.07 to 0.08 eV per atom and 147 volumes by 2.2% on average."}, "notes": ["DFT took every step of the relaxation. No distortion of lower symmetry was looked for, except any that an order of spins or orbitals brings, so the crystal may be unstable against one.", "The values with spin–orbit coupling rest on a further run, with no atom moved and the spins started along c. All the others leave it out. With Pa to Cm we haven't tested the coupling's effect on the formation energy against measurement, and it can differ much between functionals and between programs.", "The hull is built from a list of measured and predicted phases of these elements, in the same method. Most of those were relaxed by a learned potential and then loosely by DFT, which in a few left the potential's cell as it was.", "In our tests the cohesive energies of Th to Cm missed by up to 1 eV per atom.", "The density takes Am's mass number as 243.", "A label such as Ba1 counts that element's sites, in the structure's order.", "Nearly all the compounds of Am from which the hull is built are copies of like elements' compounds, so a missing competing phase is likelier than usual.", "A partly filled 5f shell has several states in r²SCAN, and a calculation can end in one that is up to 0.1 eV per atom above the lowest, with another gap and another ranking of the magnetic orders. In our tests against measurement, r²SCAN bound trivalent americium too weakly, by about 0.8 eV for each Am atom, and tetravalent by 0.4. So it can make americium divalent where it really isn't.", "The moments on americium are the spins alone, without the orbital moment, which opposes the spin and is usually as large or larger. The real moments on americium, and their order, may be quite different, or they may vanish.", "Americium has no stable isotope, so this crystal is radioactive.", "With spin–orbit coupling a gap in r²SCAN is usually too narrow, so it needn't be nearer the real one than the gap without.", "r²SCAN can choose the wrong magnetic order, or give one to a crystal that really has none."], "caution": "Some of these results are doubtful; see the notes after them.", "values": {"formation_energy_eV_per_atom": -2.691, "energy_above_hull_meV_per_atom": 28, "cohesive_energy_eV_per_atom": 5.26, "band_gap_eV": 0.92, "gap_is_direct": true, "least_direct_gap_eV": 0.92, "density_g_per_cm3": 7.51, "volume_Å3_per_atom": 16.78, "magnetic_order": "antiferromagnetic", "kind_of_order_is_decided_in_this_method": true, "net_moment_μB_per_formula_unit": 0.0, "formation_energy_with_spin_orbit_eV_per_atom": -2.734, "band_gap_with_spin_orbit_eV": 0.81, "dimensions_of_bonding": 3, "is_polar": true, "nearest_neighbours_Å": {"In–O": 2.06, "Am–O": 2.17, "Ba–O": 2.71}, "neighbours": {"Ba1": "12 O at 2.74 to 3.43 Å [distorted BaO₁₂ cuboctahedron]", "Ba2": "10 O (7 at 2.71 to 2.92 and 3 at 3.33 to 3.35 Å)", "In": "5 O at 2.06 to 2.18 Å [InO₅ square pyramid]", "Am": "6 O at 2.17 to 2.28 Å [AmO₆ octahedron, angles 86 to 94°]", "O1": "2 In at 2.06 Å (154° apart) and 4 Ba (2 at 2.74 and 2 at 3.39 Å)", "O2 and O3": "2 Am at 2.17 to 2.22 Å (156 to 162° apart) and 4 Ba (2 at 2.77 to 2.82 and 2 at 3.29 to 3.35 Å)", "O4 and O5": "1 Am at 2.17 to 2.18 Å, 1 In at 2.17 to 2.18 Å and 4 Ba (2 at 2.71 to 2.81 and 2 at 3.33 to 3.43 Å)", "O6": "1 In at 2.10 Å, 1 Am at 2.28 Å and 4 Ba at 2.86 to 3.23 Å"}, "shortest_distances_of_other_pairs_Å": {"Ba–In": 3.64, "Ba–Am": 3.69}, "lowest_mixture_of_other_formulas": [{"formula": "BaAmO3", "space_group": "R-3c", "share_of_atoms": 0.526, "formation_energy_eV_per_atom": -3.08, "structure_is_by_analogy": true}, {"formula": "Ba3In2O6", "space_group": "I4/mmm", "share_of_atoms": 0.289, "formation_energy_eV_per_atom": -2.413, "structure_is_from": "the Materials Project"}, {"formula": "BaIn2O4", "space_group": "P2_1/m", "share_of_atoms": 0.184, "formation_energy_eV_per_atom": -2.17, "structure_is_from": "OQMD"}], "energy_above_that_mixture_meV_per_atom": 28}, "structure": {"cell": {"a": 8.626, "b": 8.676, "c": 8.519}, "sites": [["Ba", "4d", 0, 0.2467, 0], ["Ba", "4e", 0.5, 0.2463, 0.497], ["In", "4c", 0.2328, 0, 0.2525], ["Am", "4c", 0.2542, 0, 0.747], ["O", "2a", 0, 0, 0.3079], ["O", "2a", 0, 0, 0.7072], ["O", "2b", 0.5, 0, 0.7993], ["O", "4c", 0.2107, 0, 0.9977], ["O", "4c", 0.306, 0, 0.4964], ["O", "8f", 0.2741, 0.2381, 0.2425]], "relaxed_in": "r²SCAN", "before_relaxation": {"source": "a guess, made by putting other elements into another crystal's structure, with its cell estimated from like compounds, by learned potentials and a fit to DFT's volumes", "space_group": "Pm", "cell": {"a": 6.032, "b": 8.733, "c": 6.051, "beta": 90.11}, "sites": [["Ba", "1a", 0, 0, 0], ["Ba", "1a", 0.4962, 0, 0.4649], ["Ba", "1b", 0.0009, 0.5, 0.9829], ["Ba", "1b", 0.5013, 0.5, 0.5042], ["In", "2c", 0.4978, 0.2278, 0.9777], ["Am", "2c", 0.9982, 0.2537, 0.4923], ["O", "1a", 0.004, 0, 0.5569], ["O", "1a", 0.4872, 0, 0.8933], ["O", "1b", 0.9861, 0.5, 0.4184], ["O", "2c", 0.2545, 0.2273, 0.2323], ["O", "2c", 0.2567, 0.3072, 0.7489], ["O", "2c", 0.7393, 0.2187, 0.2356], ["O", "2c", 0.7442, 0.3029, 0.7535]]}}, "notes_on_the_results": {"notes": ["The crystal's relaxation began in space group Pm with 19 atoms in the primitive cell, and ended within 0.03 Å of the higher symmetry of space group Amm2.", "Through its 12 O, Ba1 shares faces with 6 Ba, 4 In and 4 Am, and corners with 12 Ba. Through its 10 O, Ba2 shares faces with 6 Ba and 4 Am, edges with 4 In, and corners with 10 Ba. Through its 5 O, In shares faces with 4 Ba, edges with 4 Ba, and corners with 1 In (In–O–In 154°) and 4 Am. Through its 6 O, Am shares faces with 8 Ba, and corners with 4 In and 2 Am (Am–O–Am 156 to 162°).", "The formation energy is relative to bcc Ba, tetragonal In, distorted double hcp Am (antiferromagnetic in r²SCAN, unlike the real metal) and O₂ molecules.", "Another structure of this formula, one built by analogy with a form of Ba₄Ce₂In₂O₁₁, in space group Pm, lies 1 meV per atom above the crystal, which counts as a tie, and has nearly the same volume.", "The band gap is direct, at the zone-boundary point k = (0.5, 0, 0). r²SCAN puts the filled 5f levels of americium too high and the empty ones too low, so the real gap may be much wider than r²SCAN's, as it was by 1.5 to 2 eV in our tests of three dioxides. Here k is in the reciprocal axes of the conventional cell."]}, "run_times": {"relaxation_and_ground_state": ["r²SCAN single point (19 atoms, 36 k-points, spin-polarised): 11 min on 4 vCPUs (Intel Xeon).", "r²SCAN single point, 30 runs (spin-polarised): from 32 s (19 atoms, 72 k-points, light settings) to 5.7 min (19 atoms, 96 k-points, light settings) on 16 vCPUs, summing to 55 min.", "r²SCAN relaxation, 4 runs (19 atoms, spin-polarised): from 2.8 min (108 k-points, 2 steps) to 39 min (72 k-points, 31 steps) on 16 vCPUs (Intel Xeon), summing to 66 min.", "r²SCAN single point with band energies, 3 runs (19 atoms, spin-polarised): from 74 s (36 k-points, bands at 16 k-points) to 4.9 min (108 k-points, bands at 227 k-points) on 16 vCPUs (Intel Xeon), summing to 7.8 min.", "r²SCAN+SOC single point with band energies, 2 runs (19 atoms, 36 k-points): 5.4 min (bands at 16 k-points) and 1.8 h (with a search for the band edges over many further k-points) on 16 vCPUs (Intel Xeon).", "Together these used 65 vCPU-hours."]}}